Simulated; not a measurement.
{"formula": "ScHfZr4", "space_group": "Immm", "property": "optical response and colour of a metal", "method": {"name": "r²SCAN", "program": "dft", "known_error": "In our tests on 21 metals, its reflectance near 633 nm missed the measured one by 4 percentage points in the median, but by 19 to 28 in copper, TiN and AuAl₂, and in an earlier test by 38 in VN."}, "notes": ["The spectrum is that of independent particles, without local fields or spin–orbit coupling. The free electrons' damping isn't calculated, but taken as 0.1 eV. The transitions between bands are smeared by 0.1 eV, and their lifetimes, which would smooth peaks and dips, are left out.", "A reflectance is a flat surface's at normal incidence, and the colour is that of its mirror reflection in daylight. They and ε are means over polarisations. The film is free-standing and has that mean ε, and the sunlight is AM1.5G. The sphere is far smaller than the wavelength, and a value for a range is a mean over photon energy. The dip is the lowest clear local minimum from 390 to 750 nm, and its place is only rough.", "The lowest plasmon is taken as the first energy at which ε₁ rises through zero with an ε₂ under 2, or under 5 if that zero is sharp. The strongest peak of energy loss can lie far higher."], "structure": {"cell": {"a": 4.997, "b": 6.308, "c": 8.651}, "sites": [["Sc", "2a", 0, 0, 0], ["Hf", "2d", 0.5, 0, 0.5], ["Zr", "8l", 0, 0.2494, 0.3336]], "relaxed_in": "r²SCAN", "starting_structure": "a calculated one from the Open Quantum Materials Database"}, "values": {"unscreened_plasma_energy_of_free_electrons_eV": 3.16, "least_unscreened_plasma_energy_over_polarisations_eV": 2.22, "polarisation_of_plasmon_and_onset": "along b", "lowest_plasmon_eV": 7.76, "interband_onset_eV": null, "reflectance_percent": {"450 nm": 58, "550 nm": 54, "633 nm": 53, "650 nm": 53}, "permittivity_at_633_nm": {"ε1": 4.3, "ε2": 23}, "dip_in_reflectance": {"wavelength_nm": 600, "reflectance_percent": 53}, "interband_ε2": {"0.5 eV": 89, "0.75 eV": 57, "1 eV": 40, "1.25 eV": 27, "1.5 eV": 26, "2 eV": 22, "3 eV": 24, "5 eV": 7.6}, "colour_CIELAB": {"L*": 79, "a*": -1, "b*": -3, "C*": 3}, "sunlight_absorbed_by_an_opaque_piece_percent": 41, "daylight_through_a_10_nm_film_percent": 18, "width_of_hyperbolic_range_eV": 0.0, "absorption_of_a_small_sphere_in_water_um2_per_um3": {"400 to 700 nm": 9.9, "700 to 1350 nm": 5.2}, "mean_interband_ε2_from_800_to_2500_nm": 44}, "ground_state": {"method": "r²SCAN", "program": "dft", "energy_above_hull_meV_per_atom": 0, "magnetic_order": "none"}, "notes_on_the_results": {"notes": ["The free electrons' plasma energy is 3.16 eV (2.2 along a, 4.4 along b and 2.3 along c). The plasmon is given for light polarised along b, where the crystal conducts best. That polarisation's ε₁ first rises through zero at 1.14 eV, but with an ε₂ of 11 that is too damped to count as a plasmon. The lowest zero that is sharp, or has little loss, is the plasmon at 7.76 eV. By axis, the lowest plasmons are: none under 8 eV (a zero at 0.15 eV is too damped) along a, 7.76 eV (a zero at 1.14 eV is too damped) along b and none under 8 eV (a zero at 0.16 eV is too damped) along c.", "Up to 8 eV, the mean ε₂ of the transitions between bands has a local peak of 91 at 0.4 eV. For light polarised along b, the ε₂ of the transitions between bands is already over 1 at 0.3 eV, the lowest energy that is looked at, so no onset is given. A clear window, in which it stays under 1 just above the plasmon, is looked for only where the plasmon lies under 5 eV.", "At 633 nm, by axis, ε is 0.44 + 26i along a, 12 + 15i along b and 0.91 + 26i along c. Depending on the polarisation, it reflects 58% along a, 44% along b and 57% along c, a contrast of 14 points.", "The absorption of a small sphere of it in water has no strong, clear peak between 0.5 and 5 eV, but rises to 70 μm² per μm³ by 5 eV. The sphere's plasmon needs ε₁ near −3.5 and a small ε₂.", "From 0.3 eV, the lowest energy that is looked at, to 0.86 eV, ε₁ is negative for one polarisation and positive for another, and that is the widest of several such stretches. But to count as hyperbolic it has to be larger in size than ε₂ in both, and no such range is 0.05 eV wide. Within that stretch it comes nearest at 0.30 eV, where ε is 82 + 113i along a, −168 + 104i along b and 71 + 116i along c."]}, "run_times": {"this_property": ["r²SCAN single point with independent-particle optics (6 atoms, 576 k-points, 288-point k-mesh for the optics, 112 bands, k·p interpolation between the k-points): 86 s on 4 vCPUs (AMD EPYC)."]}}